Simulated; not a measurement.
{"material": "amorphous Si₇₉Al₂₁ oxynitride with 78% N", "family": "silicate glasses and oxynitrides", "design": {"base": "Si", "second": "Al", "second_percent": 21, "third": null, "third_percent": 0, "fourth": null, "fourth_percent": 0, "nitrogen": 78}, "nominal_atomic_percent": {"Al": 8.89, "N": 45.0, "O": 12.69, "Si": 33.43}, "method": "One cell of this glass, which learned potentials quenched from the melt and DFT then relaxed. One cell's values scatter about the glass's. Springs kept the hot anions from pairing. So fast a quench leaves more disorder than a real glass has, and the composition may really crystallise or unmix. VASP then calculated the cells in r²SCAN+rVV10 at one k-point, without spin. A cell counts as relaxed if no force is over 0.15 eV/Å. A learned potential proposes how the ions follow a strain or a field, and directions in which it slides are pinned. That can leave one cell's modulus a fifth too high. The moduli are Voigt's averages, an upper bound. Neighbours are counted within 1.32 times the cation's usual distance to its three nearest anions, and their means are over the cations. The mean bond length averages each kind of bond's median. The formation energy is from the elements' crystals and molecules, whose runs had their own cutoff and k-meshes, with no correction. The electrons' responses are plain r²SCAN's. The spectrum is of independent electrons on a finer mesh, with the empty bands raised by HSE06's shift. Tauc's line is fitted where α is 30,000 to 200,000 per cm, and no gap is given where it ends well below the cells' lowest transitions. The index is at 633 nm, from ε∞ in a finite field, with that spectrum's dispersion.", "check_against_measurements": {"summary": "Against measurements on dense films and bulk glasses of oxides and oxynitrides, this method's mean error, and its root-mean-square error in a change, were: density 1% low and 5% (45 cases); Young's modulus 18% low and 21% (29 cases); index 1% high and 3% (34 cases); dielectric constant κ 3% low and 37% (76 cases); Tauc gap 13% low and 23% (31 cases, and 1 with no value). Over amorphous materials of all sorts, they were 1% high and 2% for 50 bond lengths, and 1% high and 13% for 53 coordination numbers. No formation energy or thermal conductivity was compared.", "properties": {"density": {"bar": "met", "least_change_taken_as_resolved": "12%"}, "Young's modulus": {"bar": "missed, with an error in a change of 21% (23% among films), against a bar of 11% and 64% for predicting no change", "least_change_taken_as_resolved": "26%"}, "refractive index": {"bar": "missed, with an error in a change of 4.1% among films, against a bar of 3.5% and 19% for predicting no change", "least_change_taken_as_resolved": "7%"}, "dielectric constant κ": {"bar": "missed, with an error in a change of 37% (45% among films), against a bar of 15% and 90% for predicting no change", "least_change_taken_as_resolved": "45%"}, "Tauc gap": {"bar": "missed, with an error in a change of 23%, against a bar of 9% and 39% for predicting no change", "least_change_taken_as_resolved": "26%"}, "mean bond length": {"bar": "missed, with an error in a change of 2.7% among films, against a bar of 2% and 22% for predicting no change", "least_change_taken_as_resolved": "4%"}, "mean coordination number": {"bar": "missed, with an error in a change of 13% (15% among films), against a bar of 10% and 69% for predicting no change", "least_change_taken_as_resolved": "17%"}}}, "atoms_in_the_cell": {"Al": 9, "N": 47, "O": 13, "Si": 35}, "density_g_per_cm3": 2.883, "youngs_modulus_gpa": 205.614, "mean_coordination": 4.0, "mean_bond_length_angstrom": 1.753, "formation_energy_ev_per_atom": -1.448, "bulk_modulus_gpa": 133.025, "shear_modulus_gpa": 82.75, "failures": [], "structure_from_the_learned_potential": {"cubic_cell_side_angstrom": 10.644, "positions_angstrom": {"Al": [[4.259, 4.161, 7.321], [5.457, 4.875, 4.107], [2.894, 10.196, 7.9], [9.678, 8.278, 3.992], [9.108, 6.441, 9.144], [7.283, 9.153, 4.945], [2.547, 7.648, 0.382], [8.045, 8.85, 10.382], [9.394, 0.912, 0.21]], "N": [[5.688, 4.839, 8.213], [2.485, 6.018, 9.88], [0.042, 6.117, 2.019], [0.844, 8.343, 0.008], [6.363, 8.533, 9.622], [9.29, 9.091, 9.0], [8.053, 1.954, 10.314], [9.696, 1.09, 1.998], [7.883, 10.309, 0.942], [7.644, 6.755, 8.087], [0.331, 1.224, 4.275], [5.443, 9.274, 4.686], [0.445, 3.471, 2.434], [2.591, 2.766, 5.636], [2.384, 1.67, 2.186], [9.835, 10.632, 6.726], [0.106, 4.028, 6.556], [0.759, 8.316, 4.731], [1.527, 3.017, 10.455], [8.734, 4.177, 1.085], [8.618, 4.555, 8.889], [4.142, 3.468, 10.013], [0.131, 0.482, 9.616], [8.881, 3.601, 3.501], [2.73, 10.037, 3.715], [3.281, 7.704, 4.958], [9.869, 8.8, 2.217], [5.497, 0.744, 10.219], [4.711, 1.28, 4.596], [7.95, 7.611, 4.05], [6.368, 3.346, 4.644], [6.746, 5.187, 2.709], [1.227, 1.79, 7.808], [1.77, 6.693, 6.831], [4.518, 2.269, 7.567], [2.329, 7.429, 2.303], [8.732, 10.122, 4.167], [4.218, 3.66, 3.339], [7.4, 9.212, 6.837], [1.986, 5.29, 4.163], [4.136, 8.63, 0.209], [6.521, 2.202, 2.12], [1.344, 9.173, 7.88], [4.0, 5.053, 5.684], [3.02, 0.747, 9.402], [8.05, 4.303, 6.462], [2.391, 4.323, 8.05]], "O": [[5.147, 6.063, 0.007], [9.844, 7.976, 6.642], [6.604, 4.005, 10.61], [3.378, 0.095, 6.211], [2.438, 4.673, 1.552], [4.489, 9.581, 8.257], [9.221, 2.242, 7.992], [8.951, 7.264, 0.166], [5.538, 6.692, 4.127], [0.097, 6.21, 8.754], [5.388, 7.456, 6.767], [8.592, 1.87, 5.333], [6.422, 7.691, 1.654]], "Si": [[10.342, 7.629, 1.111], [10.333, 1.097, 7.913], [6.834, 1.191, 0.622], [9.006, 9.222, 7.321], [0.839, 8.113, 6.497], [4.923, 7.767, 5.23], [2.615, 4.279, 9.852], [7.488, 3.758, 2.267], [2.684, 6.197, 5.492], [7.965, 3.352, 5.055], [10.135, 2.273, 3.109], [4.38, 1.826, 9.291], [6.572, 8.035, 7.782], [5.369, 4.662, 9.865], [0.351, 9.272, 9.32], [4.16, 10.34, 4.652], [1.488, 3.246, 6.941], [2.213, 8.371, 3.766], [8.14, 3.629, 10.249], [1.623, 5.943, 8.354], [1.793, 0.79, 3.405], [8.969, 10.228, 2.377], [5.486, 7.597, 0.303], [5.416, 2.443, 3.543], [1.573, 1.576, 9.504], [3.905, 1.708, 6.103], [1.743, 5.843, 2.545], [4.964, 9.735, 9.792], [6.88, 6.831, 3.023], [3.091, 3.994, 4.522], [9.588, 0.603, 5.159], [1.823, 3.1, 1.537], [9.885, 4.624, 2.202], [9.396, 3.788, 7.429], [7.273, 5.144, 7.745]]}}, "structure_relaxed_by_dft": {"cubic_cell_side_angstrom": 10.641, "positions_angstrom": {"Al": [[4.248, 4.165, 7.328], [5.455, 4.873, 4.098], [2.903, 10.177, 7.895], [9.67, 8.264, 4.001], [9.103, 6.456, 9.143], [7.282, 9.144, 4.952], [2.546, 7.645, 0.385], [8.044, 8.849, 10.389], [9.392, 0.917, 0.213]], "N": [[5.686, 4.823, 8.219], [2.485, 6.024, 9.871], [0.048, 6.113, 2.011], [0.844, 8.346, 0.013], [6.361, 8.531, 9.624], [9.288, 9.074, 9.002], [8.052, 1.952, 10.298], [9.707, 1.086, 1.997], [7.88, 10.308, 0.948], [7.629, 6.758, 8.094], [0.331, 1.22, 4.278], [5.45, 9.267, 4.669], [0.452, 3.47, 2.438], [2.583, 2.76, 5.625], [2.388, 1.676, 2.198], [9.83, 10.634, 6.728], [0.105, 4.032, 6.54], [0.76, 8.3, 4.726], [1.522, 3.014, 10.449], [8.742, 4.164, 1.082], [8.623, 4.56, 8.883], [4.139, 3.465, 10.019], [0.127, 0.482, 9.612], [8.884, 3.6, 3.501], [2.731, 10.028, 3.707], [3.28, 7.706, 4.959], [9.868, 8.795, 2.226], [5.503, 0.742, 10.204], [4.698, 1.273, 4.584], [7.95, 7.594, 4.07], [6.365, 3.342, 4.637], [6.751, 5.184, 2.708], [1.225, 1.799, 7.806], [1.767, 6.691, 6.83], [4.493, 2.272, 7.561], [2.339, 7.421, 2.302], [8.726, 10.118, 4.168], [4.215, 3.662, 3.332], [7.393, 9.212, 6.841], [1.993, 5.292, 4.158], [4.134, 8.626, 0.218], [6.524, 2.2, 2.118], [1.342, 9.168, 7.873], [3.993, 5.047, 5.686], [3.023, 0.74, 9.398], [8.047, 4.321, 6.452], [2.392, 4.324, 8.048]], "O": [[5.151, 6.065, 0.011], [9.835, 7.984, 6.628], [6.609, 4.005, 10.611], [3.374, 0.087, 6.208], [2.437, 4.673, 1.543], [4.495, 9.567, 8.255], [9.219, 2.255, 7.975], [8.944, 7.261, 0.175], [5.533, 6.681, 4.125], [0.094, 6.223, 8.755], [5.388, 7.446, 6.759], [8.59, 1.881, 5.326], [6.418, 7.694, 1.666]], "Si": [[10.342, 7.629, 1.117], [10.328, 1.104, 7.909], [6.834, 1.189, 0.62], [9.0, 9.225, 7.323], [0.838, 8.11, 6.488], [4.921, 7.766, 5.223], [2.612, 4.283, 9.859], [7.488, 3.752, 2.259], [2.684, 6.197, 5.493], [7.962, 3.364, 5.052], [10.137, 2.27, 3.112], [4.381, 1.828, 9.283], [6.561, 8.04, 7.783], [5.366, 4.658, 9.872], [0.352, 9.263, 9.314], [4.16, 10.328, 4.646], [1.486, 3.248, 6.935], [2.213, 8.365, 3.763], [8.144, 3.629, 10.243], [1.621, 5.944, 8.352], [1.794, 0.787, 3.407], [8.973, 10.224, 2.384], [5.49, 7.599, 0.31], [5.408, 2.439, 3.536], [1.574, 1.571, 9.498], [3.894, 1.707, 6.091], [1.747, 5.839, 2.544], [4.953, 9.732, 9.799], [6.884, 6.823, 3.029], [3.091, 3.992, 4.519], [9.58, 0.609, 5.16], [1.826, 3.097, 1.535], [9.889, 4.619, 2.198], [9.389, 3.799, 7.416], [7.267, 5.147, 7.748]]}}, "run_times": ["melt and quench on the learned potential PET-MAD-S 1.6 (with VASP's single points, to correct its pressure), 6 runs (97 to 104 atoms): 2,746 to 5,376 s each on 4 vCPUs (AMD EPYC, Intel Xeon).", "r²SCAN+rVV10 relaxation in VASP, 6 runs (97 to 104 atoms): 244 to 735 s each on 16 vCPUs (AMD EPYC).", "r²SCAN response to a field in VASP, 3 runs (99 to 104 atoms): 413 to 783 s each on 16 vCPUs (AMD EPYC, Intel Xeon).", "r²SCAN+rVV10 force constants in VASP, 3 runs (99 to 104 atoms): 445 to 801 s each on 16 vCPUs (AMD EPYC).", "r²SCAN+rVV10 elastic constants in VASP, 6 runs (97 to 104 atoms): 750 to 3,866 s each on 16 vCPUs (AMD EPYC).", "HSE06 levels in VASP, 4 runs (99 to 104 atoms): 73 to 2,013 s each on 16 vCPUs (AMD EPYC, Intel Xeon).", "r²SCAN optical spectrum in VASP, 4 runs (99 to 104 atoms): 345 to 750 s each on 16 vCPUs (AMD EPYC, Intel Xeon).", "r²SCAN response to a field in VASP, with no result: 80 s on 16 vCPUs (AMD EPYC)."]}